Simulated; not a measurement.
{"formula": "CaPdGa11", "space_group": "C2/m", "property": "electric field gradients and quadrupole couplings", "method": {"name": "r²SCAN", "program": "dft", "known_error": "In our tests on 74 crystals, 83 quadrupole couplings of various elements lay typically 10% from the measured ones, and within 25% four times in five, though small ones can be far off."}, "notes": ["The gradients are for atoms at rest. Vzz is the tensor's principal value of largest size. A coupling is the size of eQVzz/h, for the isotope's tabulated quadrupole moment Q (Stone, IAEA, INDC(NDS)-0833, 2021). A site's number counts its element's sites in the structure's order."], "caution": "Some of these results are doubtful; see the notes after them.", "structure": {"cell": {"a": 5.172, "b": 12.174, "c": 8.117, "beta": 111}, "sites": [["Ca", "2a", 0, 0, 0], ["Pd", "2c", 0, 0, 0.5], ["Ga", "2d", 0, 0.5, 0.5], ["Ga", "4e", 0.25, 0.25, 0], ["Ga", "8j", 0.1064, 0.3897, 0.2332], ["Ga", "8j", 0.1622, 0.1766, 0.3646]], "relaxed_in": "r²SCAN", "starting_structure": "a calculated one from the Alexandria database"}, "values": {"sites": {"Ca": {"Vzz_1e21_V_per_m2": 1.98, "asymmetry": 0.14, "isotope": "43Ca", "quadrupole_coupling_size_MHz": 1.96, "highest_NQR_line_MHz": 0.418}, "Pd": {"Vzz_1e21_V_per_m2": null}, "Ga1": {"Vzz_1e21_V_per_m2": -5.7, "asymmetry": 0.78, "Vzz_axis": "along a (towards a neighbouring Pd)", "isotope": "69Ga", "quadrupole_coupling_size_MHz": 23.6, "highest_NQR_line_MHz": 12.9}, "Ga2": {"Vzz_1e21_V_per_m2": 5.4, "asymmetry": 0.62, "Vzz_axis": "at 82° to its shortest bond (to Ga)", "isotope": "69Ga", "quadrupole_coupling_size_MHz": 22.3, "highest_NQR_line_MHz": 11.9}, "Ga3": {"Vzz_1e21_V_per_m2": 3.31, "asymmetry": 0.6, "Vzz_axis": "at 69° to its shortest bond (to Ga)", "isotope": "69Ga", "quadrupole_coupling_size_MHz": 13.7, "highest_NQR_line_MHz": 7.25}, "Ga4": {"Vzz_1e21_V_per_m2": -5.7, "asymmetry": 0.2, "Vzz_axis": "at 30° to its shortest bond (to Pd)", "isotope": "69Ga", "quadrupole_coupling_size_MHz": 23.6, "highest_NQR_line_MHz": 11.9}}}, "ground_state": {"method": "r²SCAN", "program": "dft", "energy_above_hull_meV_per_atom": 135, "magnetic_order": "none"}, "notes_on_the_results": {"notes": ["In 10²¹ V/m², Vzz comes out as +0.55 (asymmetry 0.58) at Pd. That isn't given as a value, since it changes much with the k-points.", "By Löwdin's projections, Ga1's p orbital along the axis of Vzz holds 0.77 electrons, and the two across it 0.67 each on average; Ga2's p orbital along the axis of Vzz holds 0.56 electrons, and the two across it 0.70 each on average; Ga4's p orbital along the axis of Vzz holds 0.70 electrons, and the two across it 0.57 each on average. These counts move charge from anions to cations, so they compare only between sites with like neighbours, and to about 0.03 electron. In our tests an imbalance of under 0.2 electron followed the gradient poorly.", "At Ca, a coarser mesh of k-points may change the gradient by up to a quarter, or by 0.04 × 10²¹ V/m² where it is small."]}, "run_times": {"this_property": ["r²SCAN single point with electric field gradients, 2 runs (13 atoms): 12 s (375 k-points) and 32 s (882 k-points) on 16 vCPUs.", "r²SCAN single point (13 atoms, 375 k-points): 17 s on 16 vCPUs (AMD EPYC).", "Together these used 16 vCPU-minutes."]}}